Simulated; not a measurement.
{"formula": "MgZnO2", "space_group": "Pmc2_1", "property": "a dopant's or impurity's charge states, levels and formation energy", "of": {"defect": "interstitial Ag"}, "series": ["Guests between the atoms in MgZnO2 (Pmc2_1)", "Ag between the atoms in different crystals"], "results": {"r²SCAN": {"method": {"name": "r²SCAN supercell at one k-point, searched from several starting structures in PBEsol, corrected for its size, and set against HSE06's band edges, with the energies of the states that are stable or nearly so from a larger supercell of 160 atoms", "program": "VASP 6.6.1 for the supercells and the alignment of the band edges, and our DFT code for the host's permittivities, gap in HSE06 and competing phases, with our own scripts for the search, the relaxations and the size correction", "known_error": "As it's run here, against 10 measured levels of interstitials (all in Si or Ge), this method was 0.08 eV off on average, or 7% of the gap (18% at worst), where guessing mid-gap is 27% off. Any that it didn't find in the gap (2) count as at its edge. That passed our mark. As it's run here, against 33 measured levels of 4d and 5d metals on a site (21 in Si or Ge), this method was 0.18 eV off on average, or 14% of the gap (35% at worst), and mostly too high, where guessing mid-gap is 26% off. Any that it didn't find in the gap (5) count as at its edge. That passed our mark. The tests of the method as it's run here weren't blind: the calculation, and our rules for which values count, were refined after results on those cases had been seen, though nothing was fitted to them. Formation energies were checked only for 8 interstitial 3d metals in Si, and were 0.43 eV (16%) from measured ones on average, and mostly too low.", "formation_energies": "They are VASP's, all lowered by 0.10 eV, which is our DFT code's difference from it on single points at a charge of +1, each with its own elements. That is because VASP's PAW files here are lighter."}, "values": {"host_band_gap_in_HSE06_eV": 3.87, "stable_charges": [2, 1, 0], "transition_levels": [{"charges": "+2/+1", "above_valence_band_eV": 0.62, "below_conduction_band_eV": 3.25}, {"charges": "+1/0", "rests_on": "a hydrogen-like model with r²SCAN's band mass", "above_valence_band_eV": 3.78, "below_conduction_band_eV": 0.08, "kind": "shallow donor"}], "formation_energy_with_fermi_level_at_valence_band_top_eV": {"+3": 1.02, "+2": 0.66, "+1": 1.28, "0": 5.06, "-1": 9.53}, "formation_energy_with_fermi_level_in_mid_gap_eV": 3.21, "growth_for_these_energies": {"favours_the_defect": "most", "chemical_potentials_from_elements_at_0_K_eV": {"Ag": 0.0}, "in_equilibrium_with": ["elemental Ag"]}, "unpaired_electrons": {"+2": 1, "+1": 0}, "capture_of_a_carrier": {"charge_before": 2, "captures": "electron", "zero_phonon_line_eV": 3.25, "relaxation_energy_eV": 0.84, "mean_phonon_energy_meV": null, "huang_rhys_factor": null, "classical_barrier_to_nonradiative_capture_eV": null, "emission_peak_if_radiative_eV": 2.41, "emission_width_at_300_K_eV": null}}, "bader_charges": {"method": "Bader's partition of r²SCAN's density in our DFT code, on VASP's structures and spins, in units of e. They are usually much smaller than formal charges.", "by_the_cell's_charge": {"+2": {"guest": 0.77, "nearest_neighbours": [{"element": "O", "count": 2, "mean_charge": -1.27, "in_the_perfect_crystal": -1.5}]}, "+1": {"guest": 0.45, "nearest_neighbours": [{"element": "Mg", "count": 1, "mean_charge": 1.72, "in_the_perfect_crystal": 1.74}, {"element": "Zn", "count": 2, "mean_charge": 1.24, "in_the_perfect_crystal": 1.27}, {"element": "O", "count": 3, "mean_charge": -1.43, "in_the_perfect_crystal": -1.5}]}}}, "second_code": {"method": "Our DFT code repeated the stable states in r²SCAN as single points on VASP's structures and spins, with its own PAW files and its own energies of the elements. It then searched each for a lower electronic state, with the spin free and the atoms held. The structures, the band edges, any change in a larger supercell and any hydrogen-like estimate are taken from the first calculation, so those aren't checked.", "levels_above_valence_band": {"(+2/+1)": {"VASP_eV": 0.62, "dft_eV": 0.65, "difference_as_percent_of_the_gap": 0.8}}, "formation_energy_from_the_elements_in_mid_gap": {"VASP_eV": 3.31, "dft_eV": 3.21, "difference_as_percent": -3.1}, "search_by_charge": {"+2": "It found no state more than 0.05 eV lower.", "+1": "It found no state more than 0.05 eV lower."}}, "g0w0": {"method": "Our DFT code ran G₀W₀ from r²SCAN, without spin–orbit coupling, on the host's own cell, with a k-mesh of 4×3×3, and on the defect's closed shells, with the supercell's 64 sites and one k-point. A closed shell's quasiparticle gives the level with the atoms held, and our own code corrects that for the cell's size, taking its charge as a point. VASP's energy of the relaxation that follows is added where an electron leaves, and subtracted where one arrives. A level that takes several electrons at once is the mean of its steps. These levels weren't converged in the cell's size or checked against measurements, and a d or f level can depend strongly on the functional from which G₀W₀ starts.", "host's_gap_eV": 4.8, "levels": {"(+2/+1)": {"r²SCAN's_level_as_percent_of_HSE06's_gap": 16, "G₀W₀'s_level_above_its_valence_band_eV": 0.19, "as_percent_of_its_gap": 4, "steps": [{"from_charge": 1, "to_charge": 2, "G₀W₀'s_level_with_the_atoms_held_eV": -0.36, "r²SCAN's_relaxation_energy_eV": 0.45, "change_in_a_larger_supercell_eV": 0.11}]}}}}, "HSE06": {"method": {"name": "HSE06 supercell at one k-point, with the atoms relaxed from where r²SCAN left them after a search in PBEsol, and also from where the other hybrid did, and corrected for its size, with r²SCAN's changes of energy in a larger supercell of 160 atoms", "program": "Our DFT code, after the semilocal runs in VASP 6.6.1, with our own scripts for the search, the relaxations and the size correction", "known_error": "As it's run here, against 9 measured levels of interstitials (all in Si or Ge), this method was 0.13 eV off on average, or 12% of the gap (28% at worst), where guessing mid-gap is 26% off. Any that it didn't find in the gap (2) count as at its edge. That missed our pass mark, since it lacked over a fifth of the levels. It gave no value for 1 more. As it's run here, against 33 measured levels of 4d and 5d metals on a site (21 in Si or Ge), this method was 0.12 eV off on average, or 10% of the gap (32% at worst), and mostly too high, where guessing mid-gap is 26% off. Any that it didn't find in the gap (6) count as at its edge. That passed our mark. The tests of the method as it's run here weren't blind: the calculation, and our rules for which values count, were refined after results on those cases had been seen, though nothing was fitted to them."}, "values": {"host_band_gap_eV": 3.87, "stable_charges": [2, 1, 0], "transition_levels": [{"charges": "+2/+1", "above_valence_band_eV": 0.34, "below_conduction_band_eV": 3.53}, {"charges": "+1/0", "rests_on": "a hydrogen-like model with r²SCAN's band mass", "above_valence_band_eV": 3.78, "below_conduction_band_eV": 0.08, "kind": "shallow donor"}], "capture_of_a_carrier": {"charge_before": 2, "captures": "electron", "zero_phonon_line_eV": 3.53, "relaxation_energy_eV": 1.01, "mean_phonon_energy_meV": null, "huang_rhys_factor": null, "classical_barrier_to_nonradiative_capture_eV": null, "emission_peak_if_radiative_eV": 2.51, "emission_width_at_300_K_eV": null}}}, "DD-RSH-CAM": {"method": {"name": "DD-RSH-CAM supercell at one k-point, with the atoms relaxed from where r²SCAN left them after a search in PBEsol, and corrected for its size, with r²SCAN's changes of energy in a larger supercell of 160 atoms", "program": "Our DFT code, after the semilocal runs in VASP 6.6.1, with our own scripts for the search, the relaxations and the size correction", "known_error": "As it's run here, against 9 measured levels of interstitials (all in Si or Ge), this method was 0.23 eV off on average, or 20% of the gap (54% at worst), and mostly too high, where guessing mid-gap is 26% off. Any that it didn't find in the gap (2) count as at its edge. That missed our pass mark, since it lacked over a fifth of the levels. It gave no value for 1 more. As it's run here, against 31 measured levels of 4d and 5d metals on a site (21 in Si or Ge), this method was 0.17 eV off on average, or 13% of the gap (32% at worst), and mostly too high, where guessing mid-gap is 25% off. Any that it didn't find in the gap (6) count as at its edge. That passed our mark. It gave no value for 2 more. The tests of the method as it's run here weren't blind: the calculation, and our rules for which values count, were refined after results on those cases had been seen, though nothing was fitted to them."}, "values": {"stable_charges": null, "transition_levels": null}}}, "agreement": "The functionals r²SCAN and HSE06 agree that this defect can turn positive (a donor level), and that it is stable at a charge of +2, +1 and 0. A level counts here however deep it is, and needn't dope the crystal. The defect has no settled list of charges in DD-RSH-CAM. Of the levels that can be compared, (+2/+1) differs most: r²SCAN and HSE06 put it 16% and 9% of the way up their gaps, and differ by 7% of the gap. Levels that aren't settled in DD-RSH-CAM are left out of this comparison, and may differ more. These results aren't independent: the hybrids start from r²SCAN's structures and spins, or from each other's, and try no other charge, and r²SCAN takes HSE06's band edges.", "formation_energy_from_the_elements_in_mid_gap": {"about": "The guest comes from its element at 0 K, and any atom that it replaces returns to its own, so no compound limits their chemical potentials. The Fermi level is in the middle of HSE06's gap, and each method has its own lowest charge there. The elements have r²SCAN's structures and magnetic orders in each method, but for weak moments and moves worth under 0.05 eV, and any change that r²SCAN found in a larger supercell is added in each. Unless it's noted otherwise, the r²SCAN and rev-vdW-DF2 values are VASP's, shifted by our DFT code's difference from it on single points in r²SCAN. The HSE06 value comes from the same code and supercells as its levels, with no dispersion forces. The rev-vdW-DF2 value comes from single points in VASP on r²SCAN's structures and spins, at each charge within 0.5 eV of the lowest in r²SCAN. HSE06's and rev-vdW-DF2's formation energies haven't been checked against measurements.", "r²SCAN": {"program": "VASP, shifted towards our DFT code", "charge": 1, "energy_eV": 3.21}, "HSE06": {"program": "our DFT code", "charge": 1, "energy_eV": 3.47, "by_charge_with_fermi_level_at_valence_band_top_eV": {"+2": 1.2, "+1": 1.54}}, "rev-vdW-DF2": {"program": "VASP, shifted towards our DFT code", "charge": 1, "energy_eV": 3.36}, "agreement": {"on_the_sign": "they agree", "spread_eV": 0.26, "spread_as_percent_of_the_mean_size": 8}}, "explaining_quantities": {"about": "These are for the first supercell, and the charges that came out stable, except those whose energy is only an estimate. Each functional relaxes from the last one's structure, and stops once it's predicted to gain under 8 meV more (16 in r²SCAN, after its first step), so distances may be a few hundredths of an Å off its own minimum, or still the last one's. One k-point can split bonds that should be equal, by as much as 6% for a soft centre in a narrow gap, and so a splitting of that size doesn't show a real distortion. A guest's move off its site may be false too. Orbitals are Kohn–Sham ones at the supercell's one k-point, which misses the band edges, and count from that functional's own valence-band top with no correction for the cell's charge, so they aren't transition levels. The nearest atoms needn't all be bonded.", "host_band_edges_on_r²SCAN's_structure_with_the_mean_potentials_aligned": {"r²SCAN": {"valence_band_top_eV": 0.0, "conduction_band_bottom_eV": 2.66}, "HSE06": {"valence_band_top_eV": -0.92, "conduction_band_bottom_eV": 2.95}}, "host_static_permittivity_in_r²SCAN_principal_values": [6.5, 6.9, 7.7], "r²SCAN": {"moments_and_shares": "within VASP's atomic spheres", "by_charge": {"+2": {"nearest_atoms_Å": {"O": [2.0, 2.08, 2.5, 2.54]}, "largest_move_of_a_host_atom_Å": 1.85, "the_cell's_moment_μB": 1, "moment_on_the_guest_μB": 0.34, "highest_filled_orbital": {"eV": -0.04, "percent_on_the_guest": 12}, "lowest_empty_orbital": {"eV": 0.49, "percent_on_the_guest": 41}}, "+1": {"nearest_atoms_Å": {"O": [2.15, 2.38, 2.38, 2.64, 2.64], "Mg": [2.43], "Zn": [2.59, 2.59]}, "largest_move_of_a_host_atom_Å": 1.17, "the_cell's_moment_μB": 0, "highest_filled_orbital": {"eV": 0.08, "percent_on_the_guest": 21}, "lowest_empty_orbital": {"eV": 3.17, "percent_on_the_guest": 12}}}}, "HSE06": {"moments_and_shares": "Hirshfeld's and Voronoi's, in our DFT code", "by_charge": {"+2": {"nearest_atoms_Å": {"O": [1.98, 2.06, 2.48, 2.51]}, "largest_move_of_a_host_atom_Å": 1.87, "the_cell's_moment_μB": 1, "moment_on_the_guest_μB": 0.42, "highest_filled_orbital": {"eV": -0.02, "percent_on_the_guest": 13}, "lowest_empty_orbital": {"eV": 1.67, "percent_on_the_guest": 42}}, "+1": {"nearest_atoms_Å": {"O": [2.13, 2.37, 2.37, 2.63, 2.63], "Mg": [2.43], "Zn": [2.59, 2.59]}, "largest_move_of_a_host_atom_Å": 1.18, "the_cell's_moment_μB": 0, "highest_filled_orbital": {"eV": 0.17, "percent_on_the_guest": 20}, "lowest_empty_orbital": {"eV": 4.43, "percent_on_the_guest": 7}}}}, "DD-RSH-CAM": {"moments_and_shares": "Hirshfeld's and Voronoi's, in our DFT code", "by_charge": {"+3": {"is_settled": false, "nearest_atoms_Å": {"O": [2.13, 2.17, 2.23, 2.34, 2.37, 2.63], "Mg": [2.54, 2.65], "Zn": [2.61]}, "largest_move_of_a_host_atom_Å": 1.0, "the_cell's_moment_μB": 2, "moment_on_the_guest_μB": 0.46, "highest_filled_orbital": {"eV": -0.15, "percent_on_the_guest": 4}, "lowest_empty_orbital": {"eV": 3.89, "percent_on_the_guest": 39}}, "+2": {"is_settled": false, "nearest_atoms_Å": {"O": [1.96, 2.05, 2.47, 2.48]}, "largest_move_of_a_host_atom_Å": 1.87, "the_cell's_moment_μB": 1, "moment_on_the_guest_μB": 0.49, "highest_filled_orbital": {"eV": -0.08, "percent_on_the_guest": 8}, "lowest_empty_orbital": {"eV": 3.76, "percent_on_the_guest": 49}}, "+1": {"is_settled": false, "nearest_atoms_Å": {"O": [2.14, 2.36, 2.36, 2.62, 2.62], "Mg": [2.42], "Zn": [2.6, 2.6]}, "largest_move_of_a_host_atom_Å": 1.18, "the_cell's_moment_μB": 0, "highest_filled_orbital": {"eV": 0.16, "percent_on_the_guest": 19}, "lowest_empty_orbital": {"eV": 6.31, "percent_on_the_guest": 7}}, "0": {"is_settled": false, "nearest_atoms_Å": {"O": [2.18, 2.43, 2.43, 2.64, 2.64], "Mg": [2.43], "Zn": [2.57, 2.57, 2.7, 2.7]}, "largest_move_of_a_host_atom_Å": 1.18, "the_cell's_moment_μB": 1, "moment_on_the_guest_μB": 0.13, "highest_filled_orbital": {"eV": 4.94, "percent_on_the_guest": 13}, "lowest_empty_orbital": {"eV": 6.31, "percent_on_the_guest": 8}}}}}, "structure": {"host": {"relaxed_in": "r²SCAN", "relaxed_by": "our DFT code", "cell": {"a": 3.265, "b": 5.614, "c": 5.153}, "sites": [["Mg", "2a", 0, 0.1706, 0], ["Zn", "2b", 0.5, 0.333, 0.5002], ["O", "2a", 0, 0.1638, 0.6163], ["O", "2b", 0.5, 0.3324, 0.1146]], "starting_structure": "an ordered model of a disordered alloy, made by putting other elements into a structure from the Materials Project or the Crystallography Open Database and relaxing it with the learned potential PET-OMat"}, "defect_in_r²SCAN": {"supercell_vectors_Å": [[-6.529, 5.614, 5.153], [-6.529, 5.614, -5.153], [-6.529, -5.614, 5.153]], "the_16_nearest_atoms_from_the_guest_by_charge_Å": {"+2": [["O", -0.55, 1.89, 0.37], ["O", 1.22, -1.69, 0.08], ["O", -0.43, -0.62, -2.38], ["O", -1.99, -1.59, 0.09], ["Mg", -0.49, -2.24, -1.19], ["O", -0.43, -0.45, 2.66], ["Zn", 1.22, 2.45, -0.41], ["Mg", -0.5, 1.52, 2.33], ["Zn", 1.2, -1.49, 2.16], ["Mg", 2.85, -0.59, -0.4], ["O", 2.77, 1.32, 0.18], ["Zn", -2.06, -1.45, 2.09], ["Mg", -0.47, 1.31, -2.97], ["Zn", -2.24, 2.43, -0.43], ["O", 1.13, 2.27, -2.36], ["Zn", 1.28, -1.42, -3.12]], "+1": [["O", 0.0, 1.0, -1.9], ["O", -1.61, 0.02, 1.75], ["O", 1.61, 0.02, 1.75], ["Mg", 0.0, 1.09, 2.17], ["Zn", -1.8, -0.01, -1.86], ["Zn", 1.8, -0.01, -1.86], ["O", -1.63, -1.82, -1.0], ["O", 1.63, -1.82, -1.0], ["Zn", -1.65, -1.87, 1.05], ["Zn", 1.66, -1.87, 1.05], ["Mg", 0.0, -2.77, -1.57], ["O", 0.0, -2.8, 1.58], ["Mg", 0.0, 2.93, -1.79], ["Mg", -3.2, 0.93, 1.02], ["Mg", 3.2, 0.93, 1.02], ["O", -3.21, 0.96, -0.96]]}}}, "notes": {"on all the methods": ["Charges from +3 to −1 were calculated, in a supercell of 64 atoms whose images lie 10.0 Å apart. There, at one mean-value k-point, away from Γ, VASP relaxed 150 defect structures with PBEsol, and then, with r²SCAN, the best at each charge that the defect held. A relaxation stops, often at its first step in the second functional, once it is predicted to gain under 4 meV more in the first or 8 meV in the second (16 after its first step), and that gain is counted. One that runs out of steps may have up to 50 meV left. The size correction (after Kumagai and Oba) uses a static permittivity of 6.5 to 7.7 by axis. Of the structures in PBEsol, 96 began from random places, at charges of +3, +2, +1 and 0, and 15 of these came to no usable end. An earlier best structure at each such charge was also relaxed further in PBEsol, towards a tolerance of 0.2 meV. Where PBEsol left other forms near the best there, the lowest few were relaxed in r²SCAN too. Last, six in PBEsol began from the best structure of a nearby charge. That stage, with its finds carried to nearby charges, lowered the first supercell's own state by 0.43 eV at +3, 0.40 eV at +2, 0.06 eV at +1 and 0.10 eV at 0. Since the first supercell's size can decide between close structures, two more of them, at a charge of +1, were relaxed in r²SCAN in a larger one too. No clearly lower state came of that.", "Only its likeliest places and some random ones were calculated, so a lower one may have been missed.", "A guest that takes a host atom's site, and leaves that atom between the others, can count as this defect too, but the search often misses such forms. The values aren't compared with those of the two as separate defects, which may cost less.", "Every value leaves out spin–orbit coupling, which in r²SCAN hardly changes the host's gap.", "The host was relaxed with its symmetry kept. On a coarser k-mesh that both codes took, VASP's gap with the supercell's PAW files differs from our DFT code's in HSE06 by −0.040 eV (−1.0%), and in DD-RSH-CAM by −0.059 eV (−1.0%). The conduction-band bottom is set by our DFT code's gap, so depths below it from VASP's cells would change by as much against VASP's own.", "DD-RSH-CAM's share of exact exchange comes from the electronic permittivity in r²SCAN, and wasn't made self-consistent. Fitted to the screening in the random-phase approximation on r²SCAN's bands, its inverse range is 1.39 Å⁻¹.", "The search can still miss a lower structure. In 91 settled defects of a random sample, twelve further random starting structures at each charge that they held lowered the least energy at some Fermi level by over 0.1 eV in 11, in r²SCAN's first supercell. The median of those falls was 0.4 eV (17% of the gap), and the largest 1.9 eV. Counting unstable charges too, 27 of 424 states fell by over 0.1 eV. This record's search had one more round than was tested there, and how often that still misses a structure wasn't measured.", "At a charge of +3, +2, +1 and 0, the search's last stage replaced its earlier state, for a gain of under 0.5 eV. That earlier state could still be the lower in a larger supercell or a hybrid.", "To scale any error here, 0.1 eV is 2.6% of this crystal's gap in HSE06. The tests and other runs of ours that the methods' notes cite mostly used earlier builds of the programs."], "on r²SCAN": ["Aligned by the mean electrostatic potential, HSE06's valence-band top lies 0.92 eV below r²SCAN's, and its conduction-band bottom 0.29 eV above r²SCAN's, whose gap is 2.66 eV with the supercell's settings. Unless it is said below, a deep level stays put while those edges move, so its depth changes by that edge's shift.", "With r²SCAN, VASP also relaxed the states that are stable or nearly so in a larger supercell, of 160 atoms whose images lie 13.1 Å apart, and corrected them likewise. That changed their energies by +0.08 eV at +3, +0.02 eV at +2 and +0.12 eV at +1. The results include those changes, while the structures and the relaxation that follows a capture are the first cell's. Any other charge takes the change of the nearest one that was repeated. Counting from the valence-band top, the first cell alone gave (+2/+1) at 0.51 eV; (+1/0) shallow, about 0.084 eV from the conduction-band bottom by a hydrogen-like model. A still larger cell might move (+2/+1) and the formation energy by up to as much again, either way.", "The level (+1/0) is shallow: no deeper state of its electron was found by a search that began in PBEsol, and a hydrogen-like model with a calculated band mass of 0.3 free-electron masses binds it by roughly 0.084 eV. No negative state was found to be stable in the gap (though the crossing (+1/−1) lies only 0.26 eV inside the conduction band).", "At a charge of +1, it has 3 O at 2.15 to 2.38 Å, 1 Mg at 2.43 Å and 2 Zn at 2.59 Å, and one Mg atom has moved 1.2 Å away from it. At a charge of +2, with one unpaired electron and 55% of the atoms' spin on one Ag and one O, it has 2 O at 2.00 to 2.08 Å, and one Mg atom has moved 1.9 Å away from it.", "At a charge of −1 it or the atoms near it can rearrange, but the best such structure that was found misses being stable by 0.60 eV where it comes nearest: it has 2 O at 2.30 to 2.66 Å, 2 Zn at 2.41 to 2.74 Å and 2 Mg at 2.47 to 2.63 Å, and one O atom has moved 1.8 Å away from it.", "At a charge of +2 the defect can capture an electron from the conduction-band bottom, which frees 3.25 eV. The atoms then rearrange, by 26.8 amu^½ Å in mass-weighted distance, and give 0.84 eV to phonons, so the emission peaks at 2.41 eV. Of that relaxation, 0.22 eV is the correction for the cell's size, mostly for the ions' polarisation beyond it. The motion and its forces are only those within the cell. An atom moves by 1.5 Å or more, even to the nearest copy of the final structure. Any error in HSE06's gap passes into these energies. So this capture's relaxation probably includes a step from one well to another, which one pair of parabolas doesn't describe, and no phonon energy, Huang–Rhys factor, barrier or width is given. This isn't the light of a transition within Ag's own d or f shells, which wasn't calculated. In our tests of an earlier version of this method in GaN, emission peaks were 0.15 to 0.9 eV too low, or 4 to 26% of its gap.", "Where Ag has a partly filled d or f shell, its levels are less sure, since r²SCAN misplaces such a shell.", "At a charge of +3, where it isn't stable, the last carriers may be the band's own, which only so small a cell holds near the defect. The size correction reaches 3.0 eV in the first supercell, so the energy at a charge of +3 and +2 is less sure. The level (+2/+1) lies inside r²SCAN's own valence band, and would leave the gap if it moved with that edge to HSE06's. HSE06 often makes so wide a gap too narrow, by a few tenths of an eV or, in the widest, by over 2 eV, so levels may lie further from one edge or both than is given, and one just inside the true gap may be missed. The edges' error also passes into the formation energies of charged states, and of those with a shallow or localised carrier.", "The chemical potentials rest on energies at 0 K in r²SCAN, by our DFT code, of the elements, the host and any competing phases, each relaxed within its symmetry and searched for lower magnetic states in small cells. Those phases were picked from lists of known and predicted crystals by earlier calculations and learned potentials' estimates, so one may have been missed. Unmeasured cells that seem to be only the host with a little of the guest weren't counted.", "Only the nearest neighbours are listed, so longer bonds may be left out."], "on HSE06": ["Our DFT code then relaxed the perfect cell and eight of the defect's structures in HSE06, on the same lattice. The perfect cell's atoms moved by up to 0.01 Å, which gained 0.01 eV, and the defect's structures were given the same moves beforehand. The valence-band top and the gap of 3.87 eV are HSE06's by our DFT code for the crystal's own cell, whose atoms were relaxed likewise, but on a k-mesh and with its symmetry kept. That hardly changed the gap.", "At each structure's end our DFT code searched for a lower electronic state, with the net spin free. The atoms were held in that search, so it can miss a state that is lower only once they have moved. For the states that count it found none more than 0.03 eV lower.", "At a charge of +3 the defect was also relaxed from the structure and spin that it has in DD-RSH-CAM, which gave no clearly lower state that it holds tightly. At a charge of −1 the defect was also relaxed from the structure and spin that it has in DD-RSH-CAM, which gave no clearly lower state that it holds tightly.", "With r²SCAN, VASP also relaxed the states that are stable or nearly so in a larger supercell, of 160 atoms whose images lie 13.1 Å apart, and corrected them likewise. That changed their energies by +0.08 eV at +3, +0.02 eV at +2 and +0.12 eV at +1. HSE06 wasn't run in that cell, and its energies at those charges are given the same changes. A still larger cell might move a level by up to as much again, either way. Any other charge takes the change of the nearest one that was repeated.", "As the Fermi level rises through the gap, the defect's charge goes from +2 to +1, then 0. (+2/+1) lies 0.34 eV above the valence-band top and 3.53 eV below the conduction-band bottom. (+1/0) is shallow: no deeper state of its electron was found, and a hydrogen-like model with a calculated band mass of 0.3 free-electron masses binds it by roughly 0.084 eV. No negative state was found to be stable in the gap (though the crossing (+1/−1) lies only 0.38 eV inside the conduction band).", "Counting from the valence-band top, the study from r²SCAN's energies, in the same gap, has (+2/+1) at 0.62 eV; (+1/0) shallow, about 0.084 eV from the conduction-band bottom by a hydrogen-like model.", "At a charge of +1, it has 3 O at 2.13 to 2.37 Å, 1 Mg at 2.43 Å and 2 Zn at 2.59 Å, and one Mg atom has moved 1.2 Å away from it. At a charge of +2, with one unpaired electron and 62% of the atoms' spin on one Ag and one O, it has 2 O at 1.98 to 2.06 Å, and one Mg atom has moved 1.9 Å away from it.", "The defect's own relaxation in HSE06 gained 0.09 eV at +3, 0.04 eV at +2, 0.02 eV at +1, 0.01 eV at 0 and 0.04 eV at −1.", "At a charge of +2 the defect can capture an electron from the conduction-band bottom, which frees 3.53 eV. The atoms then rearrange, by 26.6 amu^½ Å in mass-weighted distance, and give 1.01 eV to phonons, so the emission peaks at 2.51 eV. Of that relaxation, 0.25 eV is the correction for the cell's size, mostly for the ions' polarisation beyond it. The motion and its forces are only those within the cell. An atom moves by 1.5 Å or more, even to the nearest copy of the final structure. Any error in HSE06's gap passes into these energies. So this capture's relaxation probably includes a step from one well to another, which one pair of parabolas doesn't describe, and no phonon energy, Huang–Rhys factor, barrier or width is given. This isn't the light of a transition within Ag's own d or f shells, which wasn't calculated. This hybrid's light, as it's calculated here, wasn't checked against measurement.", "Where Ag has a partly filled d or f shell, its levels are less sure, since its starting structures and spins come from semilocal functionals, and a hybrid too can misplace such a shell.", "A shallow level's depth isn't the hybrid's own, since the model takes the mass and permittivity that the study in r²SCAN used. HSE06 often makes so wide a gap too narrow, by a few tenths of an eV or, in the widest, by over 2 eV, so levels may lie further from one edge or both than is given, and one just inside the true gap may be missed.", "Only the nearest neighbours are listed, so longer bonds may be left out."], "on DD-RSH-CAM": ["Our DFT code then relaxed the perfect cell and six of the defect's structures in DD-RSH-CAM, on the same lattice. The perfect cell's atoms moved by up to 0.01 Å, which gained 0.01 eV, and the defect's structures were given the same moves beforehand. The valence-band top and the gap of 5.73 eV are DD-RSH-CAM's by our DFT code for the crystal's own cell, whose atoms were relaxed likewise, but on a k-mesh and with its symmetry kept. That widened the gap by 0.01 eV. DD-RSH-CAM's share of exact exchange falls from 100% at short range to 30% at long range, which is the inverse of the crystal's electronic permittivity, and is half way between at 0.3 Å.", "At each structure's end our DFT code searched for a lower electronic state, with the net spin free. The atoms were held in that search, so it can miss a state that is lower only once they have moved. For the states that count it found none more than 0.03 eV lower.", "With r²SCAN, VASP also relaxed the states that are stable or nearly so in a larger supercell, of 160 atoms whose images lie 13.1 Å apart, and corrected them likewise. That changed their energies by +0.08 eV at +3, +0.02 eV at +2 and +0.12 eV at +1. DD-RSH-CAM wasn't run in that cell, and its energies at those charges are given the same changes. A still larger cell might move a level by up to as much again, either way. Any other charge takes the change of the nearest one that was repeated.", "Its levels in DD-RSH-CAM aren't settled, since at a charge of 0 a carrier has a wide orbital, which in so small a cell gains up to 0.6 eV too much by exchange with itself.", "Counting from the valence-band top, the study from r²SCAN's energies, in HSE06's gap of 3.9 eV, has (+2/+1) at 0.62 eV; (+1/0) shallow, about 0.084 eV from the conduction-band bottom by a hydrogen-like model. That puts (+2/+1) 3.25 eV below HSE06's conduction-band bottom.", "These further numbers aren't settled. By DD-RSH-CAM's own states, at +3, +2, +1, 0 and −1, (+3/+2) lies 0.79 eV above the valence-band top, (+2/+1) lies 1.21 eV above the valence-band top and (+1/0) lies 0.29 eV below the conduction-band bottom. The energy of so spread an electron depends on the cell. At its one k-point, the perfect crystal's lowest empty level lies 0.90 eV above the conduction-band bottom, and the electron gains up to 0.57 eV by exchange with itself."]}, "run_times": ["HSE06 single point, with a search for lower states, in our DFT code, 2 runs (64 to 65 atoms): 67 to 159 s each on 8 vCPUs (AMD EPYC).", "HSE06 relaxation, with a search for lower states, in our DFT code, 10 runs (64 to 65 atoms): 133 to 1,898 s each on 8 vCPUs (AMD EPYC, Intel Xeon).", "HSE06 band edges of the host in our DFT code (8 atoms): 12 s on 16 vCPUs (AMD EPYC).", "HSE06 relaxation of the host's own cell in our DFT code (8 atoms): 16 s on 8 vCPUs (AMD EPYC).", "HSE06 band edges of the host in our DFT code (8 atoms): 24 s on 8 vCPUs (AMD EPYC).", "DD-RSH-CAM single point, with a search for lower states, in our DFT code (64 atoms): 240 s on 8 vCPUs (AMD EPYC).", "DD-RSH-CAM relaxation, with a search for lower states, in our DFT code, 7 runs (64 to 65 atoms): 191 to 2,300 s each on 8 vCPUs (AMD EPYC, Intel Xeon).", "DD-RSH-CAM band edges of the host in our DFT code (8 atoms): 14 s on 16 vCPUs (AMD EPYC).", "DD-RSH-CAM relaxation of the host's own cell in our DFT code (8 atoms): 81 s on 8 vCPUs (Intel Xeon).", "DD-RSH-CAM band edges of the host in our DFT code (8 atoms): 54 s on 8 vCPUs (Intel Xeon).", "HSE06 single point of a reference in our DFT code (1 atoms): 16 s on 8 vCPUs (AMD EPYC).", "r²SCAN single point, with a search for lower states, in our DFT code, 3 runs (64 to 65 atoms): 29 to 75 s each on 8 vCPUs (AMD EPYC, Intel Xeon).", "r²SCAN single point of a reference in our DFT code (1 atoms): 4 s on 8 vCPUs (AMD EPYC).", "G₀W₀ of the host in our DFT code (8 atoms): 10 s on 16 vCPUs (AMD EPYC).", "G₀W₀ of a doped supercell in our DFT code (65 atoms): 40 s on 16 vCPUs (AMD EPYC)."]}